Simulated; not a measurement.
{"formula": "AgGaSnTe4", "space_group": "I-4", "property": "electronic permittivity and Born charges", "method": {"name": "HSE06 perturbation theory, with the ions held, on the structure from r²SCAN+rVV10", "program": "dft", "known_error": "In our tests of HSE06 on 19 crystals without moments, the electronic permittivity was typically 2% from the measured one, and at worst 35% too low."}, "notes": ["The structure's stability wasn't tested in HSE06.", "The values leave out spin–orbit coupling.", "The remaining notes are on the crystal's structure and ground state.", "r²SCAN+rVV10 puts Cu's and Ag's filled d levels too high, so such a compound's gap is typically 0.6 to 1.1 eV too narrow, and can close.", "With spin–orbit coupling a gap in r²SCAN+rVV10 is usually too narrow, so it needn't be nearer the real one than the gap without."], "caution": "Some of these results are doubtful; see the notes after them.", "structure": {"cell": {"a": 6.221, "c": 11.883}, "sites": [["Ag", "2a", 0, 0, 0], ["Ga", "2c", 0, 0.5, 0.25], ["Sn", "2b", 0, 0, 0.5], ["Te", "8g", 0.2374, 0.2626, 0.6422]], "relaxed_in": "r²SCAN+rVV10", "starting_structure": "a guess, made by putting other elements into another crystal's structure, and relaxing or resizing it with learned potentials"}, "values": {"electronic_permittivity": null, "refractive_index": null, "principal_refractive_indices": null, "birefringence": null, "reflectance_below_the_gap": null, "electronic_polarisability_Å3_per_formula_unit": null, "electronic_permittivity_tensor": null, "born_charges_e": null}, "ground_state": {"method": "r²SCAN+rVV10", "program": "dft", "energy_above_hull_meV_per_atom": 11, "magnetic_order": "none"}, "notes_on_the_results": {"notes": ["Those differ slightly, which adds to the error of any difference between the runs, and can by itself fail a check.", "The numbers that follow are only as calculated, and are too unsure to count as results. The response to a field didn't converge with the k-points of our usual mesh, and no finer one was run.", "Electronic permittivity ε∞, with the ions held: 8.41 in the plane of a and b and 8.80 along c, with a mean of 8.54. Well below the gap and above the vibrations, the mean gives a refractive index of 2.923, and the birefringence is 0.066, with the higher index for a field along c.", "Born charges in e, as means over directions: Ag +1.02, Ga +2.62, Sn +2.73, Te −1.59 (principal values −2.29, −1.71 and −0.78).", "Where the gap without exact exchange is narrow or closed, as it is here, HSE06's electronic permittivity can be far off."]}, "run_times": {"this_property": ["HSE06 single point (7 atoms, 32 k-points): 16 s on 16 vCPUs (AMD EPYC).", "HSE06 DFPT permittivity and Born charges with their ground state (7 atoms, 32 k-points): 14 min on 16 vCPUs (AMD EPYC).", "r²SCAN DFPT permittivity and Born charges with their ground state (7 atoms, 32 k-points): 2.2 min on 4 vCPUs (AMD EPYC).", "r²SCAN DFPT permittivity and Born charges with their ground state (7 atoms, 5×5×5 k-mesh, 7×7×7 k-mesh for the density and further k-points of its own for the field's response): 85 s on 16 vCPUs (AMD EPYC).", "Together these used 4.2 vCPU-hours."]}}